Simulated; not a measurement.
{"formula": "FeRh3Sb8", "space_group": "P2/m", "property": "altermagnetism and spin splitting", "method": {"name": "r²SCAN", "program": "dft", "known_error": "Its classing of a given order agreed with a second analysis for all 137 antiferromagnets in our tests, so it is as sure as the calculated order and structure."}, "notes": ["The values leave out spin–orbit coupling.", "The remaining notes are on the crystal's structure and ground state.", "r²SCAN puts the magnetic metals Cr, Fe and Co too low in energy beside many of their compounds, so one that has been made can seem unstable, most of all where that element is among its competing phases.", "r²SCAN can give a metal moments that are too large, or that the real one lacks, and can choose the wrong order."], "values": {"is_altermagnet": false, "largest_spin_moment_within_a_sphere_μB": 2.08}, "structure": {"cell": {"a": 5.671, "b": 3.564, "c": 13.175, "beta": 89.93}, "sites": [["Fe", "1a", 0, 0, 0], ["Rh", "1c", 0, 0, 0.5], ["Rh", "2n", 0.4999, 0.5, 0.2493], ["Sb", "2m", 0.1962, 0, 0.3186], ["Sb", "2m", 0.194, 0, 0.8198], ["Sb", "2n", 0.3, 0.5, 0.0687], ["Sb", "2n", 0.3044, 0.5, 0.5692]], "relaxed_in": "r²SCAN", "starting_structure": "a calculated one, made by putting other elements into a structure from the Materials Project or the Crystallography Open Database and relaxing it with the learned potential PET-OMat"}, "ground_state": {"method": "r²SCAN", "program": "dft", "energy_above_hull_meV_per_atom": 79, "magnetic_order": "antiferromagnetic"}, "notes_on_the_results": {"notes": ["In the calculated order, spins are parallel out to 3.56 Å, and opposed in all of the Fe–Fe pairs at 5.67 Å and in all at 6.70 Å. The real crystal's pattern can be another.", "It isn't an altermagnet, since a translation takes one spin's atoms to the other's, which makes the two spins' bands the same at every k-point. None of the orders that were searched is one."]}}